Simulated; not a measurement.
{"formula": "Ba3Si4P6", "space_group": "P2_1/m", "property": "electronic permittivity and Born charges", "method": {"name": "HSE06 perturbation theory, with the ions held, on the structure from r²SCAN", "program": "dft", "known_error": "In our tests of HSE06 on 19 crystals without moments, the electronic permittivity was typically 2% from the measured one, and at worst 35% too low."}, "notes": ["Those differ slightly, which adds to the error of any difference between the runs, and can by itself fail a check.", "The indices and the reflectance, at normal incidence, hold well below the gap and above the vibrations, and the polarisability is by Clausius and Mossotti's relation. A single permittivity is a mean over directions, and the single index and the reflectance follow from the mean electronic permittivity. The principal indices are listed lowest first, and the birefringence is their spread.", "Tensors have x along a and y in the plane of a and b, and a Born tensor is that of the atom at its site's listed position, with a row for each direction of the field. An element's sites are numbered in the structure's order.", "The structure's stability wasn't tested in HSE06."], "caution": "Some of these results are doubtful; see the notes after them.", "structure": {"cell": {"a": 7.548, "b": 7.334, "c": 11.597, "beta": 99.36}, "sites": [["Ba", "2e", 0.0016, 0.25, 0.0062], ["Ba", "2e", 0.4124, 0.25, 0.6481], ["Ba", "2e", 0.9083, 0.25, 0.6371], ["Si", "2e", 0.3228, 0.25, 0.2974], ["Si", "2e", 0.8261, 0.25, 0.2974], ["Si", "4f", 0.4773, 0.5785, 0.9097], ["P", "2e", 0.1036, 0.25, 0.413], ["P", "2e", 0.6031, 0.25, 0.4133], ["P", "4f", 0.2024, 0.5022, 0.8178], ["P", "4f", 0.2936, 0.0023, 0.1822]], "relaxed_in": "r²SCAN", "starting_structure": "a measured one from the Crystallography Open Database"}, "values": {"electronic_permittivity": 8.19, "refractive_index": 2.86, "principal_refractive_indices": [2.781, 2.837, 2.963], "birefringence": 0.182, "reflectance_below_the_gap": 0.232, "electronic_polarisability_Å3_per_formula_unit": 53.3, "electronic_permittivity_tensor": [[8.78, 0, 0.01], [0, 7.74, 0], [0.01, 0, 8.05]], "born_charges_e": [{"site": "Ba1", "mean": 2.99, "tensor": [[3.41, 0, 0], [0, 2.67, 0], [0, 0, 2.89]]}, {"site": "Ba2", "mean": 2.73, "tensor": [[1.94, 0, -0.02], [0, 3.05, 0], [-0.04, 0, 3.21]]}, {"site": "Ba3", "mean": 3.11, "tensor": [[2.87, 0, 0.03], [0, 2.9, 0], [0.04, 0, 3.57]]}, {"site": "Si1", "mean": 2.2, "tensor": [[2.81, 0, -0.63], [0, 1.94, 0], [-0.09, 0, 1.86]]}, {"site": "Si2", "mean": 2.1, "tensor": [[2.6, 0, 0.64], [0, 1.89, 0], [0.09, 0, 1.8]]}, {"site": "Si3", "mean": 0.96, "tensor": [[1.57, 0, 0.01], [0, 0.42, -0.34], [0, 0.3, 0.9]]}, {"site": "P1", "mean": -2.72, "tensor": [[-3.59, 0, 0.1], [0, -1.83, 0], [0.08, 0, -2.74]]}, {"site": "P2", "mean": -2.56, "tensor": [[-3.01, 0, -0.11], [0, -1.81, 0], [-0.09, 0, -2.85]]}, {"site": "P3", "mean": -2.44, "tensor": [[-2.52, -0.37, -0.39], [-0.22, -2.41, 0.21], [-0.07, 0.01, -2.39]]}, {"site": "P4", "mean": -2.45, "tensor": [[-2.56, -0.38, 0.38], [-0.22, -2.41, -0.2], [0.08, -0.01, -2.38]]}]}, "ground_state": {"method": "r²SCAN", "program": "dft", "energy_above_hull_meV_per_atom": 0, "magnetic_order": "none"}, "notes_on_the_results": {"notes": ["The field's k-mesh was a little too coarse. So HSE06's response is corrected by two thirds of the change that r²SCAN shows from that mesh to a converged one, since HSE06's electronic permittivity changed by about that share in our tests. Uncorrected, the mean electronic permittivity is 8.00.", "Where the gap without exact exchange is narrow or closed, as it is here, HSE06's electronic permittivity can be far off.", "The remaining notes are on the crystal's structure and ground state.", "At its size, the gap in r²SCAN is typically 20 to 40% too narrow, by our tests, and can be under half the real one."]}, "run_times": {"this_property": ["HSE06 single point (26 atoms, 18 k-points): 24 s on 16 vCPUs (AMD EPYC).", "HSE06 DFPT permittivity and Born charges with their ground state (26 atoms, 18 k-points): 30 min on 32 vCPUs (Intel Xeon).", "r²SCAN DFPT permittivity and Born charges with their ground state (26 atoms, 18 k-points): 77 s on 16 vCPUs (AMD EPYC).", "r²SCAN DFPT permittivity and Born charges with their ground state (26 atoms, 60 k-points, further k-points of its own for the field's response): 4.0 min on 16 vCPUs (AMD EPYC).", "Together these used 18 vCPU-hours."]}}